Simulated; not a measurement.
{"formula": "Na2Sr2US6", "space_group": "C2/m", "property": "effective masses", "method": {"name": "r²SCAN+rVV10 without spin–orbit coupling or phonons, as the bare bands' conductivity masses, averaged over each edge's carriers at 300 K", "program": "The DFT code and BoltzTraP2 26.3.1"}, "notes": ["A carrier's mass is the harmonic mean over directions.", "The distance to the next band is the least at one k-point, among the states within 0.1 eV of the edge.", "A density-of-states mass gives the effective density of states at 300 K, and can lie under the conductivity mass where a band isn't parabolic.", "Values are capped at 50 mₑ. A heavier mass is only rough, and the interpolation's noise can make it far too light.", "In reality an actinide's 5f bands are much changed by spin–orbit coupling and by correlation, which are left out, so the figures for any edge that is made of them are only a rough guide.", "Coordinates of k are in the reciprocal axes of the conventional cell.", "The remaining notes are on the crystal's structure and ground state.", "The gap in r²SCAN+rVV10 is typically 20 to 30% too narrow, by our tests.", "With spin–orbit coupling a gap in r²SCAN+rVV10 is usually too narrow, so it needn't be nearer the real one than the gap without."], "caution": "Some of these results are doubtful; see the notes after them.", "values": {"electron_mass_mₑ": "over 50", "electron_masses_by_direction_mₑ": {"at 15° from a": "over 50", "along b": "over 50", "at 15° from the normal to the ab plane": "over 50"}, "electron_density_of_states_mass_mₑ": 32, "effective_density_of_conduction_states_at_300_K_per_cm3": 4.6e+21, "conduction_bottom_at": "zone-boundary point k = (0, 1, 0.5)", "distance_to_the_next_conduction_band_eV": 0.29, "hole_mass_mₑ": 2.0, "hole_masses_by_direction_mₑ": {"at 6° from [101]": 1.5, "along b": 1.6, "at 10° from [10−1]": 4.5}, "hole_density_of_states_mass_mₑ": 4.2, "effective_density_of_valence_states_at_300_K_per_cm3": 2.2e+20, "valence_top_at": "zone-boundary point k = (0.5, 0.5, −0.5)", "distance_to_the_next_valence_band_eV": 0.25}, "structure": {"cell": {"a": 7.324, "b": 12.217, "c": 6.839, "beta": 110.63}, "sites": [["Na", "4g", 0, 0.1727, 0], ["Sr", "4h", 0, 0.337, 0.5], ["U", "2c", 0, 0, 0.5], ["S", "4i", 0.2088, 0, 0.2707], ["S", "8j", 0.2224, 0.1496, 0.7317]], "relaxed_in": "r²SCAN+rVV10", "starting_structure": "a calculated one from the Alexandria database"}, "ground_state": {"method": "r²SCAN+rVV10", "program": "dft", "energy_above_hull_meV_per_atom": 73, "magnetic_order": "none"}, "notes_on_the_results": {"notes": ["The conduction band comes within 0.02 eV of its bottom at the zone-boundary point k = (0.5, 0.5, −0.5) too.", "Electrons, whose edge lies at the zone-boundary point k = (0, 1, 0.5): 310 mₑ at 15° from a, 390 along b and 630 at 15° from the normal to the ab plane, with a harmonic mean of 410. Their band comes within 0.02 eV of that edge at the zone-boundary point k = (0.5, 0.5, −0.5), where the gap counts as direct. Their density-of-states mass, with all bands and valleys, is 32.3 mₑ. At the edge's own wavevector, the next band lies 0.42 eV higher. Among the states within 0.1 eV of the edge, that vertical distance falls to about 0.29 eV.", "The gap of these bands, 1.16 eV, is well under HSE06's with spin–orbit coupling, 2.14, so their edges may be other states than the real ones, or have other shapes."], "on_the_method": {"known_error": "We have no test on bands as narrow as its electrons', whose masses depend strongly on the functional, and whose real carriers often hop as small polarons."}}, "run_times": {"this_property": ["r²SCAN+rVV10 single point with band energies, 5 runs (11 atoms, 36 k-points): from 12 s (bands at 63 k-points) to 31 s (bands at 320 k-points) on 16 vCPUs (Intel Xeon), summing to 1.7 min.", "BoltzTraP2, band interpolation and Boltzmann transport (11 atoms, 7 bands, 574 irreducible k-points): 5 s on 4 vCPUs (AMD EPYC).", "Together these used 27 vCPU-minutes."]}}